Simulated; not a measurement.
{"material": "amorphous SiO₂/largely crystalline HfO₂ with an oxide layer of 75% Sn and 25% Mg", "family": "dipole layers between amorphous silica and largely crystalline hafnia", "design": {"dopant": "Sn", "codopant": "Mg", "share": 25}, "added_cations_1e14_per_cm2": {"Mg": 1.81, "Sn": 5.44}, "method": "Learned potentials made this structure. NEP89 quenched the two films, and PET-MAD relaxed them, and then, with every mass set to 25 u, melted the middle of the stack at 5000 K, held it at 3200 K for 4.5 ps, cooled it to 1400 K in 9 ps and then to 100 K, and relaxed it. r²SCAN at 500 eV (PAW, Γ point, dipole correction) then relaxed it for up to 12 steps, towards 0.12 eV/Å. Atoms tagged 0 stayed where the potentials put them, and those tagged 2 moved as one body. The undoped stacks' and crystalline oxides' values were calculated beforehand in the DFT code, with the same PAW files. A threshold shift is the vacuum step of a blank, which is the same stack with a layer of HfO₂, less this stack's.", "check_against_measurements": "This method missed its check: for six elements, differences between mean shifts were 0.32 V off, where 0.25 was allowed and predicting no change gives 0.44. That supports a large change's direction, and not its size. The other quantities are unchecked. No measured shift was compared for Sn.", "limits": "There is no silicon channel, gate metal or fixed charge, and the layer was put at the interface by hand. The potentials have no explicit long-range electrostatics. PET-MAD's energies favour large dipoles more than r²SCAN's do, so it probably exaggerates differences between layers. The slab's free faces can set its gap. The melt's height is fixed by an assumed volume for each oxide, which the added thickness mostly repeats.", "note": "This is one small glass. Its step scatters from glass to glass by 0.6 to 1.2 V, depending on the layer, so only the mean of many is a prediction. A state's shares are as the DFT code divides it among the atoms, and another division would give other shares.", "zero_of_the_shifts": "The blank only adds HfO₂ to HfO₂, which should shift nothing, yet its vacuum step lies 0.26 ± 0.05 V from that of the stack with no layer, for an unknown cause. So the zero of these shifts is unsure by about that much, and those from the blank were mostly more negative than the measured ones. This layer's mean shift is negative from the blank and positive from the stack with no layer, so the calculation doesn't show which way it moves a threshold.", "threshold_shift_of_all_cells_V": {"mean": -0.098, "standard_error": 0.077, "cells": 116, "mean_from_the_stack_with_no_layer": 0.179}, "r2SCAN": {"vacuum_step_hafnia_less_silica_eV": -2.188, "slab_gap_eV": 2.198, "highest_filled_state_shares": {"Si": 0.03, "O": 0.94, "Hf": 0.0, "Sn": 0.01, "Mg": 0.01}, "lowest_empty_state_shares": {"Si": 0.02, "O": 0.59, "Hf": 0.08, "Sn": 0.3, "Mg": 0.01}, "threshold_shift_V": 0.275, "largest_force_left_eV_per_angstrom": 0.1, "dopants": {"Mg": {"effective_coordination_number": 4.84, "oxygen_bond_angstrom": 2.052, "share_of_its_oxygens_on_Si": 0.5, "share_of_its_oxygens_on_Hf": 0.4}, "Sn": {"effective_coordination_number": 5.12, "oxygen_bond_angstrom": 2.051, "share_of_its_oxygens_on_Si": 0.38, "share_of_its_oxygens_on_Hf": 0.5}}, "Si_O_Si_bridges": 40, "oxygens_on_one_Si": 16, "O_O_bonds": 0}, "structure_from_the_learned_potentials": {"cell_angstrom": [10.5, 10.5, 29.0], "elements": "Si Si O O O O Si Si O Si Si Si O O Si O O O O O Si Si Si O Si Si O O Si Si O Si O O O O O Si Si O O O O O O O O O O O Si O Si O O O Si O O O Si O O O O O O O O Si Si O O O O O O O O Hf Hf O Hf Hf O O Hf O O Hf Hf O O O Hf O O O O O O O Hf O O Hf Hf Hf Hf O O Hf Hf O O O Hf Hf O O O O O O Hf O O Hf Hf O O O O Hf O O Hf O O O Hf O Hf O Sn O O O Sn Sn O Sn O O O Mg O Mg O O Sn O O O Sn O", "tags": "0101000101110111110101010110000011101111000110111011010110100001100110101222221122222221122112121212111111122221122122211121221212122111112211111111111111111111111111", "positions_angstrom": [[0.085, 1.847, 6.366], [1.032, 8.113, 9.428], [5.733, 1.923, 9.029], [1.539, 1.931, 10.913], [9.48, 2.924, 5.735], [9.494, 8.159, 6.306], [8.336, 3.964, 6.362], [1.687, 8.634, 14.029], [6.788, 7.422, 6.076], [2.986, 2.539, 11.319], [6.88, 1.625, 10.118], [3.729, 10.363, 12.716], [6.843, 3.628, 5.787], [1.8, 1.54, 15.001], [4.777, 7.717, 11.312], [0.537, 5.716, 12.129], [5.586, 3.02, 13.817], [1.156, 8.596, 10.915], [8.656, 5.58, 6.258], [6.19, 7.197, 11.909], [0.212, 9.227, 6.657], [0.013, 2.027, 11.403], [4.4, 2.756, 8.634], [9.689, 0.613, 11.342], [8.275, 7.118, 6.738], [8.773, 7.288, 9.784], [0.11, 8.355, 13.821], [4.267, 8.167, 5.295], [3.259, 9.254, 6.045], [3.869, 7.798, 8.413], [1.657, 8.867, 5.934], [5.261, 3.991, 6.048], [8.283, 9.886, 13.214], [2.961, 3.723, 12.424], [3.755, 6.506, 11.54], [4.216, 2.88, 5.423], [4.516, 9.143, 12.021], [8.43, 10.107, 11.541], [6.848, 3.205, 12.771], [3.642, 3.19, 9.973], [1.594, 2.156, 5.817], [10.28, 0.24, 6.17], [2.362, 7.375, 8.841], [4.834, 7.977, 9.703], [6.736, 1.487, 15.756], [8.092, 7.309, 8.358], [8.236, 1.579, 9.245], [3.801, 1.208, 11.799], [6.615, 2.798, 11.226], [3.715, 9.208, 7.616], [5.842, 2.799, 15.408], [8.126, 6.072, 10.623], [5.203, 6.975, 5.974], [7.139, 4.81, 12.784], [8.313, 3.641, 7.942], [8.714, 8.662, 10.759], [7.462, 6.237, 12.099], [0.012, 2.103, 7.968], [10.325, 6.968, 9.516], [4.516, 6.73, 7.414], [3.172, 1.799, 6.094], [5.078, 5.465, 5.348], [3.427, 1.845, 7.705], [0.114, 2.393, 12.988], [9.858, 3.12, 10.341], [3.462, 0.288, 5.538], [4.916, 3.97, 7.661], [4.331, 0.258, 14.17], [7.03, 0.22, 10.968], [9.313, 2.744, 8.836], [0.665, 2.551, 14.49], [0.502, 9.185, 8.276], [6.691, 7.675, 14.983], [4.375, 4.331, 21.892], [1.898, 2.576, 23.65], [4.707, 6.081, 23.704], [9.957, 2.574, 23.705], [1.899, 6.078, 23.651], [2.222, 9.793, 13.025], [9.948, 2.495, 17.752], [3.264, 9.578, 22.177], [7.147, 9.58, 23.649], [5.852, 7.827, 23.279], [0.601, 4.323, 23.28], [4.375, 0.829, 21.893], [1.847, 7.829, 21.691], [0.6, 7.825, 23.278], [6.549, 9.556, 18.524], [8.95, 9.769, 15.829], [0.603, 0.824, 23.28], [8.515, 9.577, 22.177], [8.241, 6.113, 20.13], [5.534, 4.093, 19.073], [9.627, 0.826, 21.892], [4.319, 2.571, 18.402], [7.098, 7.824, 21.692], [2.032, 9.218, 15.518], [1.898, 9.576, 23.65], [3.173, 7.737, 18.15], [7.149, 6.08, 23.651], [0.554, 0.72, 17.765], [3.062, 9.626, 20.013], [7.497, 4.448, 19.394], [1.413, 6.176, 16.459], [5.258, 7.673, 19.465], [1.681, 7.85, 19.486], [1.65, 4.276, 19.533], [3.264, 6.08, 22.177], [5.85, 0.827, 23.279], [4.706, 9.577, 23.704], [7.145, 2.576, 23.649], [4.537, 9.478, 18.51], [9.713, 9.631, 18.108], [9.958, 6.075, 23.702], [1.847, 4.328, 21.694], [5.406, 1.142, 19.18], [8.514, 2.574, 22.178], [8.515, 6.075, 22.177], [4.704, 2.581, 23.705], [8.445, 9.576, 20.045], [8.019, 2.252, 13.331], [8.857, 6.402, 15.815], [9.625, 4.323, 21.893], [8.099, 2.615, 19.99], [3.265, 2.58, 22.177], [7.097, 0.827, 21.693], [0.447, 2.567, 19.605], [5.85, 4.329, 23.28], [3.207, 0.364, 15.771], [7.095, 4.329, 21.694], [3.167, 0.82, 17.935], [1.847, 0.83, 21.692], [9.626, 7.826, 21.89], [7.261, 7.838, 19.48], [6.64, 6.126, 18.075], [3.216, 4.403, 18.149], [7.301, 0.737, 19.542], [8.559, 0.973, 18.0], [4.376, 7.829, 21.89], [9.957, 9.575, 23.704], [1.684, 0.787, 19.491], [3.023, 6.0, 20.076], [2.409, 4.597, 16.204], [8.691, 7.818, 18.062], [6.68, 6.062, 16.057], [8.606, 7.007, 12.943], [9.015, 4.398, 17.983], [4.405, 2.605, 16.258], [8.656, 8.14, 14.586], [4.486, 6.036, 18.554], [0.579, 8.174, 17.747], [10.058, 6.342, 17.443], [4.387, 9.367, 16.59], [0.578, 5.996, 19.221], [3.01, 2.558, 19.98], [3.15, 7.67, 16.148], [9.841, 2.221, 15.528], [10.407, 7.51, 11.993], [1.314, 4.031, 14.663], [6.628, 4.104, 15.994], [8.347, 0.91, 14.754], [1.093, 3.658, 17.403], [4.388, 5.983, 16.427], [0.531, 9.616, 19.753], [2.355, 5.627, 12.535], [2.549, 7.201, 14.041]]}, "structure_after_r2SCAN": {"cell_angstrom": [10.5, 10.5, 29.0], "elements": "Si Si O O O O Si Si O Si Si Si O O Si O O O O O Si Si Si O Si Si O O Si Si O Si O O O O O Si Si O O O O O O O O O O O Si O Si O O O Si O O O Si O O O O O O O O Si Si O O O O O O O O Hf Hf O Hf Hf O O Hf O O Hf Hf O O O Hf O O O O O O O Hf O O Hf Hf Hf Hf O O Hf Hf O O O Hf Hf O O O O O O Hf O O Hf Hf O O O O Hf O O Hf O O O Hf O Hf O Sn O O O Sn Sn O Sn O O O Mg O Mg O O Sn O O O Sn O", "tags": "0101000101110111110101010110000011101111000110111011010110100001100110101222221122222221122112121212111111122221122122211121221212122111112211111111111111111111111111", "positions_angstrom": [[0.085, 1.847, 6.366], [1.059, 8.148, 9.426], [5.733, 1.923, 9.029], [1.589, 1.96, 10.869], [9.48, 2.924, 5.735], [9.494, 8.159, 6.306], [8.336, 3.964, 6.362], [1.801, 8.709, 13.94], [6.788, 7.422, 6.076], [3.032, 2.576, 11.276], [6.898, 1.666, 10.101], [3.823, 10.424, 12.619], [6.843, 3.628, 5.787], [1.937, 1.656, 14.906], [4.839, 7.73, 11.283], [0.618, 5.733, 12.077], [5.682, 3.086, 13.729], [1.221, 8.641, 10.909], [8.656, 5.58, 6.258], [6.255, 7.251, 11.906], [0.212, 9.227, 6.657], [0.065, 2.055, 11.358], [4.4, 2.756, 8.634], [9.743, 0.645, 11.312], [8.275, 7.118, 6.738], [8.785, 7.336, 9.771], [0.226, 8.416, 13.756], [4.267, 8.167, 5.295], [3.259, 9.254, 6.045], [3.869, 7.798, 8.413], [1.657, 8.867, 5.934], [5.261, 3.991, 6.048], [8.362, 9.959, 13.191], [3.012, 3.733, 12.41], [3.855, 6.482, 11.504], [4.216, 2.88, 5.423], [4.578, 9.16, 11.982], [8.464, 10.165, 11.511], [6.953, 3.286, 12.706], [3.658, 3.269, 9.949], [1.594, 2.156, 5.817], [10.28, 0.24, 6.17], [2.362, 7.375, 8.841], [4.86, 7.989, 9.681], [6.848, 1.554, 15.678], [8.092, 7.309, 8.358], [8.251, 1.567, 9.232], [3.885, 1.246, 11.68], [6.714, 2.901, 11.161], [3.715, 9.208, 7.616], [5.976, 2.874, 15.307], [8.164, 6.105, 10.608], [5.203, 6.975, 5.974], [7.231, 4.891, 12.799], [8.313, 3.641, 7.942], [8.711, 8.726, 10.719], [7.536, 6.306, 12.081], [0.012, 2.103, 7.968], [10.344, 7.018, 9.57], [4.516, 6.73, 7.414], [3.172, 1.799, 6.094], [5.078, 5.465, 5.348], [3.427, 1.845, 7.705], [0.192, 2.434, 12.94], [9.872, 3.143, 10.329], [3.462, 0.288, 5.538], [4.916, 3.97, 7.661], [4.447, 0.363, 14.053], [7.05, 0.298, 11.006], [9.313, 2.744, 8.836], [0.783, 2.653, 14.411], [0.502, 9.185, 8.276], [6.845, 7.786, 14.949], [4.604, 4.458, 21.741], [2.128, 2.702, 23.498], [4.937, 6.207, 23.552], [10.187, 2.7, 23.553], [2.128, 6.205, 23.499], [2.312, 9.892, 12.954], [10.149, 2.606, 17.67], [3.494, 9.704, 22.026], [7.377, 9.706, 23.497], [6.082, 7.953, 23.127], [0.83, 4.45, 23.128], [4.604, 0.955, 21.742], [2.076, 7.955, 21.54], [0.829, 7.951, 23.127], [6.761, 9.679, 18.388], [9.135, 9.878, 15.751], [0.833, 0.951, 23.128], [8.745, 9.703, 22.025], [8.45, 6.234, 19.982], [5.76, 4.175, 18.931], [9.857, 0.952, 21.74], [4.518, 2.687, 18.266], [7.327, 7.951, 21.54], [2.183, 9.303, 15.42], [2.128, 9.703, 23.498], [3.391, 7.852, 17.989], [7.378, 6.206, 23.5], [0.765, 0.84, 17.643], [3.292, 9.738, 19.871], [7.71, 4.566, 19.26], [1.597, 6.241, 16.372], [5.472, 7.789, 19.301], [1.904, 7.968, 19.334], [1.863, 4.386, 19.393], [3.493, 6.207, 22.026], [6.079, 0.954, 23.128], [4.936, 9.704, 23.552], [7.374, 2.703, 23.497], [4.75, 9.614, 18.34], [9.923, 9.753, 17.968], [10.187, 6.201, 23.55], [2.077, 4.454, 21.542], [5.626, 1.268, 19.017], [8.744, 2.701, 22.026], [8.744, 6.202, 22.025], [4.934, 2.707, 23.554], [8.66, 9.7, 19.89], [8.126, 2.339, 13.271], [9.032, 6.484, 15.702], [9.854, 4.45, 21.742], [8.343, 2.739, 19.831], [3.494, 2.706, 22.025], [7.326, 0.953, 21.541], [0.661, 2.675, 19.512], [6.079, 4.455, 23.129], [3.334, 0.46, 15.651], [7.324, 4.455, 21.542], [3.373, 0.918, 17.807], [2.077, 0.956, 21.541], [9.855, 7.953, 21.738], [7.47, 7.959, 19.331], [6.833, 6.221, 17.931], [3.438, 4.545, 18.016], [7.51, 0.862, 19.395], [8.764, 1.086, 17.858], [4.605, 7.956, 21.739], [10.187, 9.701, 23.552], [1.899, 0.9, 19.356], [3.26, 6.126, 19.93], [2.6, 4.678, 16.072], [8.9, 7.928, 17.921], [6.875, 6.113, 15.911], [8.696, 7.082, 12.898], [9.253, 4.53, 17.86], [4.536, 2.729, 16.137], [8.791, 8.247, 14.516], [4.693, 6.16, 18.384], [0.782, 8.274, 17.626], [10.256, 6.453, 17.315], [4.582, 9.486, 16.433], [0.798, 6.107, 19.1], [3.231, 2.68, 19.84], [3.364, 7.771, 15.978], [9.981, 2.328, 15.465], [10.486, 7.52, 11.936], [1.411, 4.144, 14.588], [6.805, 4.158, 15.888], [8.483, 1.01, 14.691], [1.35, 3.697, 17.318], [4.582, 6.076, 16.256], [0.755, 9.727, 19.617], [2.427, 5.647, 12.484], [2.66, 7.276, 13.942]]}, "run_times": ["melt and quench of 2 cells with the learned potential PET-MAD, 64 runs (166 atoms): 2,126 to 6,181 s each on 4 vCPUs (AMD EPYC, Intel Xeon).", "r²SCAN relaxation, 127 runs (166 atoms): 137 to 1,280 s each on 16 vCPUs (AMD EPYC, Intel Xeon).", "HSE06 single point, 4 runs (166 atoms): 487 to 764 s each on 16 vCPUs (AMD EPYC, Intel Xeon)."]}